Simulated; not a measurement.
{"formula": "NbCo2", "space_group": "Fd-3m", "property": "a calculation that gave no result", "of": {"calculation": "a slab", "settings": {"faces": 3, "most_electrons": 2100, "hybrid_electrons": 1200, "states": true, "thickness": 12, "hybrid": false}, "face": "(1 0 0)", "cut": "2 of 2"}, "method": {"name": "a slab, for the crystal as relaxed in r²SCAN", "program": "dft"}, "notes": ["The remaining notes are on the crystal's structure and ground state.", "r²SCAN puts the magnetic metals Cr, Fe and Co too low in energy beside many of their compounds, so one that has been made can seem unstable, most of all where that element is among its competing phases.", "r²SCAN can give a metal moments that are too large, or that the real one lacks, and can choose the wrong order."], "structure": {"origin_choice": 2, "cell": {"a": 6.777}, "sites": [["Nb", "8a", 0.125, 0.125, 0.125], ["Co", "16d", 0.5, 0.5, 0.5]], "relaxed_in": "r²SCAN", "starting_structure": "a measured one from the Crystallography Open Database"}, "ground_state": {"method": "r²SCAN", "program": "dft", "energy_above_hull_meV_per_atom": 15, "magnetic_order": "ferromagnetic"}, "notes_on_the_results": {"notes": ["The slab of (1 0 0) gave no values. A run needed more time or memory than it was given."]}, "run_times": {"this_calculation": ["The learned potential PET-OMat, first guess at the structure, which DFT may not use (6 atoms): 11 s on 4 vCPUs (AMD EPYC).", "The learned potential PET-OMat, screening and relaxations of candidate slabs, 3 runs (at most 96 atoms): from 39 s (1 face) to 1.9 min (7 faces) on 16 vCPUs (AMD EPYC), summing to 3.2 min.", "r²SCAN relaxation in a fixed cell, 4 runs (spin-polarised, cell with vacuum): from 91 s (18 atoms, 64 k-points, 5 steps) to 2.5 h (60 atoms, 24 k-points, 13 steps) on 16 vCPUs (AMD EPYC), summing to 2.9 h.", "r²SCAN relaxation in a fixed cell (30 atoms, 48 k-points, spin-polarised, cell with vacuum, 16 steps): 92 min on 32 vCPUs (Intel Xeon).", "r²SCAN single point, 6 runs (spin-polarised): from 62 s (18 atoms, 144 k-points, cell with vacuum) to 25 min (30 atoms, 96 k-points, cell with vacuum) on 16 vCPUs (AMD EPYC), summing to 54 min.", "r²SCAN single point, 2 runs (6 atoms, spin-polarised): 7.4 min (2,448 k-points) and 8.8 min (2,880 k-points) on 4 vCPUs (AMD EPYC).", "r²SCAN single point (60 atoms, 48 k-points, spin-polarised, cell with vacuum): 46 min on 32 vCPUs (AMD EPYC).", "r²SCAN relaxation in a fixed cell, with its SCF unconverged (48 atoms, 36 k-points, spin-polarised, cell with vacuum, 3 steps): 1.7 h on 16 vCPUs (AMD EPYC).", "r²SCAN relaxation in a fixed cell, unfinished (48 atoms, 36 k-points, spin-polarised, cell with vacuum): 5.0 h on 32 vCPUs (AMD EPYC).", "Together these used 323 vCPU-hours."]}}